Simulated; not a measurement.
{"formula": "AgXeF9", "space_group": "I4/m", "property": "band gap", "method": {"name": "HSE06, without phonons or spin–orbit coupling, but for the values that name the coupling", "program": "dft", "known_error": ""}, "notes": ["If this gap lies between the filled and the empty d levels of Ag, excitations within that shell can absorb light far below it.", "The change that spin–orbit coupling makes to the gap is from HSE06 made self-consistent with it.", "Coordinates of k are in the reciprocal axes of the conventional cell."], "values": {"band_gap_eV": 3.57, "gap_type": "indirect", "valence_top_at": "zone-boundary point k = (0, 0, 1)", "conduction_bottom_at": "zone-boundary point k = (0.5, 0, 0.5)", "least_direct_gap_eV": 3.61, "least_direct_gap_at": "zone-boundary point k = (0, 0, 1)", "band_gap_with_spin_orbit_eV": 3.56, "gap_type_with_spin_orbit": "direct, or nearly so", "least_direct_gap_with_spin_orbit_eV": 3.56}, "structure": {"cell": {"a": 5.499, "c": 20.096}, "sites": [["Ag", "4c", 0, 0.5, 0], ["Xe", "4e", 0, 0, 0.1545], ["F", "4e", 0, 0, 0.2467], ["F", "16i", 0.137, 0.3035, 0.1743], ["F", "16i", 0.1616, 0.6963, 0.0657]], "relaxed_in": "r²SCAN+rVV10", "starting_structure": "a calculated one from the Materials Project"}, "ground_state": {"method": "r²SCAN+rVV10", "program": "dft", "energy_above_hull_meV_per_atom": 0, "band_gap_eV": 1.99, "band_gap_with_spin_orbit_eV": 1.97, "magnetic_order": "none"}, "run_times": {"this_property": ["HSE06 single point with band energies, 2 runs (22 atoms): 18 s (3×3×3 k-mesh, bands at 2 k-points) and 41 s (75 k-points, bands at 4 k-points) on 16 vCPUs (AMD EPYC).", "HSE06+SOC single point with band energies (22 atoms, 3×3×3 k-mesh, bands at 2 k-points): 87 s on 32 vCPUs (AMD EPYC).", "Together these used 62 vCPU-minutes."]}}